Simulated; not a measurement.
{"material": "amorphous Sn₅₁Al₃₀Ga₁₉ oxide", "nominal_atomic_percent": {"Al": 10.89, "Ga": 6.9, "O": 63.7, "Sn": 18.51}, "how_its_cells_were_made": "The learned potential PET-MAD-S 1.6 cooled 6 melts of about 101 atoms (starting temperature 3300 to 3800 K) at 74 to 84 K/ps, with its pressure corrected to DFT's, to 45% of their starting temperature, and then to 300 K in a few ps. VASP, in r²SCAN+rVV10 without spin, then relaxed each glass's atoms and volume at 0 K. Springs kept the hot anions from pairing. So fast a quench leaves more disorder than a real glass has, and the composition may really crystallise or unmix.", "cell": "Number 5 of 6. One cell's values scatter about the glass's.", "atoms_in_the_cell": {"Al": 11, "Ga": 7, "O": 65, "Sn": 19}, "structure": {"method": "A learned potential's quench, last relaxed in r²SCAN+rVV10 by our DFT code.", "cubic_cell_side_angstrom": 10.718, "positions_angstrom": {"Al": [[0.44, 10.54, 4.87], [6.61, 8.18, 4.75], [6.99, 4.73, 4.46], [1.44, 2.61, 2.93], [0.46, 3.17, 10.7], [6.86, 4.24, 7.36], [7.77, 6.95, 7.56], [2.37, 1.47, 10.36], [2.62, 0.69, 7.24], [4.27, 4.2, 2.7], [7.84, 9.71, 2.42]], "Ga": [[10.0, 5.06, 2.55], [1.64, 7.04, 9.23], [9.64, 4.87, 6.75], [7.43, 6.52, 2.34], [4.68, 6.64, 8.44], [6.38, 8.16, 10.32], [6.68, 1.08, 4.14]], "O": [[3.5, 10.19, 6.1], [10.5, 4.59, 0.82], [7.79, 2.5, 4.18], [3.98, 0.64, 10.57], [7.01, 8.35, 6.56], [5.17, 8.58, 8.99], [0.71, 1.38, 3.99], [9.25, 6.68, 6.32], [6.17, 6.4, 4.75], [6.71, 0.36, 2.4], [7.9, 7.71, 9.23], [9.51, 0.53, 5.41], [1.88, 3.13, 9.5], [10.01, 3.46, 9.31], [4.06, 0.04, 2.25], [4.88, 1.22, 4.61], [0.24, 6.28, 3.37], [0.69, 5.55, 7.35], [2.01, 7.37, 5.12], [5.88, 5.72, 1.84], [2.97, 5.79, 8.74], [4.86, 8.55, 4.43], [10.62, 3.49, 3.22], [7.85, 4.44, 5.94], [3.69, 5.86, 3.28], [7.44, 2.78, 8.19], [10.03, 1.67, 0.31], [1.09, 0.06, 6.52], [1.83, 9.92, 3.79], [10.45, 3.36, 6.19], [2.78, 7.78, 10.51], [5.43, 3.96, 4.1], [7.18, 10.09, 4.75], [10.18, 9.78, 10.09], [2.85, 8.16, 2.3], [5.33, 2.98, 1.66], [8.47, 5.3, 8.23], [3.01, 3.14, 3.55], [3.71, 4.79, 1.0], [6.73, 1.13, 10.19], [9.63, 9.01, 7.29], [8.6, 6.45, 0.89], [7.75, 9.07, 0.72], [10.55, 8.81, 4.77], [5.42, 6.34, 10.18], [1.72, 10.71, 0.66], [8.24, 5.15, 3.24], [5.5, 3.1, 6.79], [2.7, 2.43, 6.72], [1.65, 2.43, 1.16], [7.64, 3.89, 10.7], [9.31, 10.65, 2.66], [5.1, 8.49, 1.0], [1.76, 0.6, 8.87], [4.2, 0.53, 8.1], [3.41, 4.86, 6.08], [4.21, 7.6, 6.88], [4.86, 3.29, 9.44], [9.18, 0.7, 8.2], [10.58, 6.7, 9.79], [7.54, 8.13, 3.2], [1.28, 8.38, 7.99], [6.52, 0.17, 7.31], [10.7, 8.58, 1.59], [6.19, 5.88, 7.64]], "Sn": [[3.77, 10.2, 4.13], [10.57, 10.63, 1.21], [4.02, 6.73, 1.37], [5.66, 4.39, 0.15], [3.3, 9.51, 0.78], [2.18, 4.2, 7.7], [9.71, 2.39, 4.67], [0.16, 10.26, 8.26], [5.67, 1.79, 8.4], [8.57, 2.02, 9.63], [5.46, 1.12, 1.09], [1.07, 8.01, 3.3], [9.4, 8.08, 10.69], [5.03, 9.48, 7.24], [8.24, 10.23, 6.57], [9.16, 5.12, 10.1], [0.34, 7.58, 6.35], [3.96, 6.64, 5.11], [4.12, 3.05, 5.34]]}}, "density": {"method": "The volume that VASP's r²SCAN+rVV10 gave after the learned potential's quench.", "known_error": "It was 4% from the measured density (root mean square) in 45 oxide glasses and dense films.", "g_per_cm3": 5.5}, "thermal_conductivity": {"method": "Calculated by the harmonic theory of Allen and Feldman, in r²SCAN+rVV10 without spin, by our plane-wave PAW DFT code. That relaxed the cell's atoms again at its volume, to 0.003 eV/Å, and found its force constants by perturbation theory, at 500 eV and Γ. They were interpolated to 4×4×4 wavevectors, with the long-ranged forces of the Born charges. A mode's diffusivity sums its couplings to the others by the heat flux, and we gave that sum's delta function a Gaussian's standard deviation of 1.2 meV, which is four spacings of the lower half of the modes. The modes have Bose–Einstein statistics, and the structure is frozen at every temperature. Anharmonicity, the long free paths of sound waves, any electrons' heat and a film's interfaces are left out.", "known_error": "It usually reads low, and it failed its check on films. For about 55 bulk oxide glasses at room temperature, it gave a median 0.8 of the measured value, and 0.65 to 1.1 for eight in ten. About a quarter of those were measured as diffusivities, which we multiplied by our own heat capacities. For 19 oxide and nitride films the median was 0.8 too, but that range was 0.5 to 1.6, and it predicted the changes between one laboratory's films no better than assuming none. In–Zn and In–Ga–Zn oxides read 0.45 to 0.75, and no oxide of Hf or Zr could be checked. Other temperatures are nearly unchecked, and the cold values can be much lower still, as Si₃N₄'s was at 100 K.", "at_300_k_w_per_m_k": 0.894, "along_x_y_and_z_at_300_k_w_per_m_k": [0.836, 0.914, 0.931], "by_temperature_w_per_m_k": {"100 K": 0.445, "150 K": 0.615, "200 K": 0.739, "250 K": 0.829, "300 K": 0.894, "400 K": 0.976, "500 K": 1.02, "600 K": 1.05}}, "dielectric_response": {"method": "Perturbation theory in r²SCAN+rVV10 by our DFT code, on a shifted 2×2×2 mesh, with the ions' part from the harmonic modes at Γ. One soft mode can dominate that part in a cell.", "known_error": "These weren't themselves checked against measurements. In 356 oxide cells both constants were a median 2% above those of a method in VASP, whose static constant erred by about 25% against measured oxides. That one was 1.6 to 1.8 times too high for five of nine films with much La or Zr, and only 0.4 to 0.6 of the four highest measured constants, those of Nb₂O₅, SrTa₂O₆, LaLuO₃ and a bismuth borate.", "electronic_dielectric_constant": 3.74, "static_dielectric_constant": 11.7, "mean_born_charges_e": {"Al": 2.98, "Ga": 2.98, "O": -2.0, "Sn": 4.01}}, "run_times": ["r²SCAN+rVV10 relaxation, perturbation theory with a field and Allen–Feldman sums in our DFT code (102 atoms): 558 s on 16 vCPUs (AMD EPYC)."]}